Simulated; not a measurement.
{"material": "amorphous Si₉₁Ti₉ oxide", "family": "silicate glasses and oxynitrides", "design": {"base": "Si", "second": "Ti", "second_percent": 9, "third": null, "third_percent": 0, "fourth": null, "fourth_percent": 0, "nitrogen": 0}, "nominal_atomic_percent": {"O": 66.67, "Si": 30.33, "Ti": 3.0}, "method": "One cell of this glass, which learned potentials quenched from the melt and DFT then relaxed. One cell's values scatter about the glass's. Springs kept the hot anions from pairing. So fast a quench leaves more disorder than a real glass has, and the composition may really crystallise or unmix. VASP then calculated the cells in r²SCAN+rVV10 at one k-point, without spin. A cell counts as relaxed if no force is over 0.15 eV/Å. A learned potential proposes how the ions follow a strain or a field, and directions in which it slides are pinned. That can leave one cell's modulus a fifth too high. The moduli are Voigt's averages, an upper bound. Neighbours are counted within 1.32 times the cation's usual distance to its three nearest anions, and their means are over the cations. The mean bond length averages each kind of bond's median. The formation energy is from the elements' crystals and molecules, whose runs had their own cutoff and k-meshes, with no correction. The electrons' responses are plain r²SCAN's. The spectrum is of independent electrons on a finer mesh, with the empty bands raised by HSE06's shift. Tauc's line is fitted where α is 30,000 to 100,000 per cm, and no gap is given where it ends well below the cells' lowest transitions. The index is at 633 nm, from ε∞ in a finite field, with that spectrum's dispersion.", "check_against_measurements": {"summary": "Against measurements on dense films and bulk glasses of oxides and oxynitrides, this method's mean error, and its root-mean-square error in a change, were: density 1% low and 5% (45 cases); Young's modulus 18% low and 21% (29 cases); index 1% high and 3% (34 cases); dielectric constant κ 3% low and 37% (76 cases); Tauc gap 13% low and 23% (31 cases, and 1 with no value). Over amorphous materials of all sorts, they were 1% high and 2% for 50 bond lengths, and 1% high and 13% for 53 coordination numbers. No formation energy or thermal conductivity was compared.", "properties": {"density": {"bar": "met", "least_change_taken_as_resolved": "12%"}, "Young's modulus": {"bar": "missed, with an error in a change of 21% (23% among films), against a bar of 11% and 64% for predicting no change", "least_change_taken_as_resolved": "26%"}, "refractive index": {"bar": "missed, with an error in a change of 4.1% among films, against a bar of 3.5% and 19% for predicting no change", "least_change_taken_as_resolved": "7%"}, "dielectric constant κ": {"bar": "missed, with an error in a change of 37% (45% among films), against a bar of 15% and 90% for predicting no change", "least_change_taken_as_resolved": "57%"}, "Tauc gap": {"bar": "missed, with an error in a change of 23%, against a bar of 9% and 39% for predicting no change", "least_change_taken_as_resolved": "26%"}, "mean bond length": {"bar": "missed, with an error in a change of 2.7% among films, against a bar of 2% and 22% for predicting no change", "least_change_taken_as_resolved": "4%"}, "mean coordination number": {"bar": "missed, with an error in a change of 13% (15% among films), against a bar of 10% and 69% for predicting no change", "least_change_taken_as_resolved": "17%"}}}, "atoms_in_the_cell": {"O": 66, "Si": 30, "Ti": 3}, "density_g_per_cm3": 2.353, "youngs_modulus_gpa": 72.669, "mean_coordination": 4.061, "mean_bond_length_angstrom": 1.639, "formation_energy_ev_per_atom": -2.993, "static_dielectric_constant": 4.318, "refractive_index": 1.526, "bulk_modulus_gpa": 44.045, "shear_modulus_gpa": 29.66, "electronic_dielectric_constant": 2.296, "hse06_gap_between_levels_at_gamma_ev": 5.581, "failures": [], "structure_from_the_learned_potential": {"cubic_cell_side_angstrom": 11.304, "positions_angstrom": {"O": [[4.95, 9.369, 6.704], [9.694, 7.525, 10.668], [5.412, 9.286, 11.033], [3.855, 11.157, 0.784], [0.715, 3.665, 1.177], [11.191, 8.828, 6.006], [9.6, 10.793, 6.965], [3.03, 9.209, 8.655], [8.581, 5.222, 11.289], [10.07, 5.834, 2.642], [3.976, 10.51, 4.251], [4.388, 8.963, 2.138], [9.158, 5.816, 8.226], [6.778, 10.41, 4.321], [1.164, 6.231, 1.493], [0.985, 3.65, 4.4], [10.93, 10.773, 1.425], [6.591, 3.509, 10.687], [1.861, 3.323, 9.068], [0.139, 6.742, 8.72], [6.718, 4.881, 8.433], [2.712, 4.701, 11.214], [0.753, 8.838, 10.086], [9.143, 0.406, 9.639], [0.082, 4.38, 7.54], [5.172, 6.527, 4.838], [3.168, 8.03, 4.321], [6.118, 2.391, 8.246], [5.233, 7.86, 8.841], [10.921, 1.995, 8.491], [10.752, 10.106, 3.739], [10.947, 1.742, 11.061], [8.208, 7.265, 1.605], [10.538, 1.937, 2.422], [2.014, 11.144, 10.223], [10.608, 6.363, 6.128], [8.529, 9.753, 2.321], [10.026, 8.925, 8.459], [7.02, 0.03, 7.678], [2.82, 4.541, 2.579], [0.549, 7.21, 3.963], [6.996, 7.164, 10.64], [1.42, 2.236, 6.677], [8.735, 3.168, 3.984], [9.315, 7.72, 4.233], [7.29, 6.307, 6.327], [8.393, 2.988, 1.305], [7.392, 1.838, 5.873], [3.521, 7.251, 6.864], [0.834, 10.383, 7.938], [7.446, 9.312, 9.319], [7.467, 5.998, 3.661], [6.237, 10.815, 1.75], [1.992, 9.834, 2.75], [8.532, 4.03, 6.531], [10.725, 8.214, 1.82], [9.0, 3.026, 9.981], [3.235, 2.109, 10.896], [1.583, 1.139, 1.351], [3.193, 2.862, 4.722], [8.105, 0.931, 2.917], [1.264, 0.927, 4.357], [5.05, 0.881, 6.266], [6.437, 4.149, 5.033], [2.792, 5.523, 5.062], [4.388, 3.977, 9.374]], "Si": [[0.762, 2.985, 7.938], [7.403, 10.785, 2.869], [2.507, 4.244, 4.141], [8.937, 2.267, 2.65], [7.796, 3.27, 5.297], [3.658, 6.853, 5.295], [2.671, 0.696, 0.127], [7.898, 5.254, 7.405], [10.681, 5.804, 7.634], [8.391, 6.816, 0.06], [10.785, 7.962, 9.572], [3.372, 9.296, 3.36], [5.957, 3.682, 9.198], [8.745, 6.721, 3.037], [1.686, 9.89, 9.243], [1.873, 4.786, 1.284], [3.044, 3.529, 10.132], [0.251, 2.135, 1.164], [9.989, 1.77, 9.774], [1.669, 2.285, 5.085], [6.564, 5.774, 4.969], [4.166, 8.441, 7.777], [10.808, 9.783, 7.235], [8.131, 3.69, 11.176], [0.04, 6.861, 2.456], [4.995, 10.042, 1.081], [6.381, 1.363, 7.048], [10.727, 7.584, 5.082], [6.266, 8.429, 9.951], [10.134, 9.659, 2.276]], "Ti": [[5.303, 10.599, 5.426], [8.44, 10.554, 8.439], [0.751, 11.114, 2.971]]}}, "structure_relaxed_by_dft": {"cubic_cell_side_angstrom": 11.295, "positions_angstrom": {"O": [[4.913, 9.376, 6.691], [9.691, 7.528, 10.667], [5.43, 9.277, 11.024], [3.85, 11.136, 0.786], [0.714, 3.653, 1.161], [11.189, 8.824, 5.992], [9.588, 10.783, 6.95], [3.027, 9.214, 8.657], [8.605, 5.216, 11.285], [10.058, 5.825, 2.64], [3.966, 10.518, 4.238], [4.387, 8.95, 2.139], [9.16, 5.826, 8.235], [6.772, 10.41, 4.33], [1.148, 6.227, 1.469], [0.969, 3.644, 4.387], [10.917, 10.771, 1.418], [6.587, 3.53, 10.686], [1.851, 3.282, 9.072], [0.156, 6.742, 8.727], [6.714, 4.873, 8.415], [2.707, 4.702, 11.189], [0.745, 8.856, 10.087], [9.119, 0.393, 9.63], [0.086, 4.374, 7.553], [5.159, 6.52, 4.856], [3.161, 8.03, 4.325], [6.142, 2.368, 8.268], [5.233, 7.857, 8.822], [10.898, 1.976, 8.472], [10.745, 10.107, 3.737], [10.934, 1.725, 11.046], [8.201, 7.259, 1.604], [10.53, 1.931, 2.422], [2.013, 11.158, 10.21], [10.615, 6.358, 6.137], [8.519, 9.741, 2.334], [10.023, 8.914, 8.442], [7.001, 11.293, 7.643], [2.8, 4.538, 2.566], [0.553, 7.196, 3.954], [6.995, 7.14, 10.624], [1.414, 2.235, 6.662], [8.732, 3.174, 3.984], [9.311, 7.708, 4.238], [7.299, 6.321, 6.327], [8.392, 2.985, 1.306], [7.41, 1.843, 5.891], [3.498, 7.245, 6.869], [0.829, 10.386, 7.932], [7.453, 9.28, 9.299], [7.455, 6.0, 3.665], [6.233, 10.808, 1.751], [1.979, 9.802, 2.728], [8.55, 4.043, 6.532], [10.715, 8.213, 1.824], [8.986, 3.018, 9.97], [3.248, 2.114, 10.906], [1.581, 1.13, 1.351], [3.186, 2.864, 4.704], [8.099, 0.933, 2.915], [1.274, 0.92, 4.341], [5.045, 0.91, 6.249], [6.442, 4.151, 5.058], [2.771, 5.522, 5.054], [4.383, 3.962, 9.346]], "Si": [[0.754, 2.968, 7.934], [7.395, 10.78, 2.875], [2.491, 4.246, 4.129], [8.932, 2.269, 2.653], [7.808, 3.274, 5.307], [3.642, 6.848, 5.299], [2.676, 0.7, 0.133], [7.904, 5.264, 7.406], [10.685, 5.801, 7.644], [8.392, 6.808, 0.059], [10.781, 7.965, 9.57], [3.366, 9.289, 3.357], [5.957, 3.68, 9.192], [8.734, 6.715, 3.038], [1.683, 9.9, 9.24], [1.863, 4.785, 1.264], [3.043, 3.522, 10.117], [0.245, 2.122, 1.158], [9.972, 1.757, 9.762], [1.665, 2.284, 5.073], [6.558, 5.779, 4.978], [4.15, 8.438, 7.773], [10.802, 9.777, 7.22], [8.131, 3.692, 11.17], [0.036, 6.855, 2.446], [4.997, 10.026, 1.08], [6.383, 1.359, 7.048], [10.727, 7.568, 5.08], [6.267, 8.408, 9.939], [10.123, 9.659, 2.273]], "Ti": [[5.288, 10.609, 5.422], [8.429, 10.534, 8.42], [0.759, 11.101, 2.964]]}}, "run_times": ["melt and quench on the learned potential PET-MAD-S 1.6, 6 runs (99 atoms): 2,893 to 7,884 s each on 4 vCPUs (AMD EPYC, Intel Xeon).", "r²SCAN+rVV10 relaxation in VASP, 6 runs (99 atoms): 250 to 621 s each on 16 vCPUs (Intel Xeon).", "r²SCAN response to a field in VASP, 4 runs (99 atoms): 896 to 1,639 s each on 16 vCPUs (AMD EPYC, Intel Xeon).", "r²SCAN response to a field in VASP (again, by damped steps, as the Born charges had missed their sum rule), 2 runs (99 atoms): 1,004 to 1,491 s each on 16 vCPUs (Intel Xeon).", "r²SCAN+rVV10 force constants in VASP, 4 runs (99 atoms): 470 to 742 s each on 16 vCPUs (AMD EPYC, Intel Xeon).", "r²SCAN+rVV10 elastic constants in VASP, 6 runs (99 atoms): 766 to 1,420 s each on 16 vCPUs (AMD EPYC, Intel Xeon).", "HSE06 levels in VASP, 4 runs (99 atoms): 153 to 294 s each on 16 vCPUs (AMD EPYC, Intel Xeon).", "r²SCAN optical spectrum in VASP, 4 runs (99 atoms): 560 to 833 s each on 16 vCPUs (AMD EPYC, Intel Xeon)."]}